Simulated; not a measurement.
{"formula": "Na3AlO3", "space_group": "P2_1/c", "property": "refractive index and optical absorption", "method": {"name": "r²SCAN by independent particles, moved to HSE06's gap, without excitons, local fields, phonons or spin–orbit coupling", "program": "dft", "known_error": "In our tests on 54 crystals with direct gaps over 1.2 eV, it missed the refractive index measured below the gap by 3% on average, while Abbe numbers were about a quarter too high, and absorption near the edge was often only half the measured."}, "notes": ["The remaining notes are on the crystal's structure and ground state.", "The gap in r²SCAN is typically 20 to 30% too narrow, by our tests."], "values": {"refractive_index_at_long_wavelengths": 1.56, "electronic_permittivity": 2.44, "refractive_index_at_589_nm": 1.58, "refractive_index_at_589_nm_by_polarisation": {"along b": 1.58, "at 32° from a": 1.58, "at 28° from c": 1.59}, "birefringence_at_long_wavelengths": 0.01, "birefringence_at_589_nm": 0.012, "abbe_number": 38, "onset_of_direct_absorption_at_1_per_μm_eV": 4.97, "onset_above_band_gap_eV": 0.5, "onset_of_direct_absorption_at_10_per_μm_eV": 5.54, "direct_absorption_at_589_nm_per_μm": 0, "efficiency_of_an_ideal_solar_cell_0.5_μm_thick_by_direct_absorption_percent": 0.0}, "structure": {"cell": {"a": 6.322, "b": 6.004, "c": 9.596, "beta": 93.41}, "sites": [["Na", "4e", 0.0783, 0.122, 0.1569], ["Na", "4e", 0.365, 0.1698, 0.9168], ["Na", "4e", 0.3696, 0.7086, 0.8116], ["Al", "4e", 0.1627, 0.5885, 0.0653], ["O", "4e", 0.1156, 0.0521, 0.3989], ["O", "4e", 0.2544, 0.6436, 0.5355], ["O", "4e", 0.3132, 0.0548, 0.6913]], "relaxed_in": "r²SCAN", "starting_structure": "a calculated one from the Alexandria database"}, "ground_state": {"method": "r²SCAN", "program": "dft", "energy_above_hull_meV_per_atom": 25, "magnetic_order": "none"}, "notes_on_the_results": {"notes": ["Every transition is moved up by 0.95 eV, which makes the least direct gap 4.52 eV, as in HSE06. The band gap in HSE06 is 4.47 eV, and without phonons nothing is absorbed between the two.", "The transition across r²SCAN's least direct gap, at Γ, is weak: its Kane energy 2|p|²/m is 0.21 eV, as a mean over polarisations. The first transition at that point whose mean Kane energy is 1 eV or more lies 0.55 eV higher.", "Direct absorption that is under 1 per μm, but can still matter in a thick piece, begins at the least direct gap of 4.52 eV.", "Some polarisation reaches 1 per μm at 4.72 eV, and at 5.06 eV all of them do, a spread of 0.35 eV. The first polarisation lies along b and the last perpendicular to the bc plane, 90° apart.", "Up to 12 eV, the mean ε₂, smoothed by 0.1 eV, has a peak of 1.9 at 10.4 eV.", "The onsets share the error of HSE06's gap. In our tests on crystals other than halides to which it gave 4 to 6 eV, HSE06 missed 14 measured band gaps by 0.4 eV on average, nearly always too narrow, and 28 edges of absorption by as much, either way."]}, "run_times": {"this_property": ["HSE06 single point with band energies (28 atoms, 18 k-points, bands at 6 k-points): 29 s on 16 vCPUs (Intel Xeon).", "r²SCAN single point with independent-particle optics (28 atoms, 48 k-points, 176 bands, k·p interpolation between the k-points): 2.5 min on 4 vCPUs (Intel Xeon).", "r²SCAN single point with independent-particle optics (28 atoms, 48 k-points, 1 k-point for the optics, 47 empty bands): 48 s on 4 vCPUs (Intel Xeon).", "Together these used 21 vCPU-minutes."]}}